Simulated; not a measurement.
{"formula": "AgCuAsO4", "space_group": "I-4", "property": "relaxed structure and formation energy", "method": {"name": "r²SCAN", "program": "dft", "known_error": "On oxides and halides in our tests, it missed measured formation enthalpies by 0.07 eV per atom and volumes by 1% on average. Its competing phases and elements may have used any of our builds. Put on one zero, their energies agreed within 0.13 meV per atom in nine of ten, but about one magnetic run in fifty ended in another state."}, "notes": ["A learned potential took the relaxation's first steps, and DFT finished it. No distortion of lower symmetry was looked for, except any that an order of spins or orbitals brings, so the crystal may be unstable against one.", "The hull is built from a list of measured and predicted phases of these elements, in the same method. Most of those were relaxed by a learned potential and then loosely by DFT, which in a few left the potential's cell as it was.", "In our tests the cohesive energies of 22 transition metals missed by 0.4 eV per atom on average, and a compound carries its elements' errors in proportion.", "The formation energy is relative to fcc Ag, fcc Cu, black As (not its usual form) and O₂ molecules.", "Our list of phases has no other structure of this formula, so none was compared.", "r²SCAN binds monovalent Cu in oxides too weakly against divalent Cu and the metal, by about 0.1 eV for each Cu atom in our test against measurement. So it makes Cu₂O unstable against CuO and Cu, though the real one is stable.", "Its gap is called direct or indirect in the zone of the magnetic cell, which is twice as large as the crystal's primitive cell and folds its bands.", "r²SCAN can choose the wrong magnetic order, or give one to a crystal that really has none."], "caution": "Some of these results are doubtful; see the notes after them.", "values": {"formation_energy_eV_per_atom": -0.919, "energy_above_hull_meV_per_atom": 38, "cohesive_energy_eV_per_atom": 3.92, "band_gap_eV": 0.87, "gap_is_direct": false, "least_direct_gap_eV": 0.98, "density_g_per_cm3": 5.45, "volume_Å3_per_atom": 13.51, "magnetic_order": "antiferromagnetic", "kind_of_order_is_decided_in_this_method": true, "net_moment_μB_per_formula_unit": 0.0, "dimensions_of_bonding": 3, "is_polar": false, "nearest_neighbours_Å": {"As–O": 1.7, "Cu–O": 1.95, "Ag–O": 2.37}, "neighbours": {"Ag": "4 O at 2.37 Å and 2 Cu at 2.95 Å [AgO₄, with angles of 93 and 155°]", "Cu": "4 O at 1.95 Å and 2 Ag at 2.95 Å [CuO₄, with angles of 94 and 149°]", "As": "4 O at 1.70 Å [AsO₄ tetrahedron]", "O": "1 As at 1.70 Å, 1 Cu at 1.95 Å (As–O–Cu 122°) and 1 Ag at 2.37 Å"}, "lowest_mixture_of_other_formulas": [{"formula": "AgCu4(AsO4)3", "space_group": "C2/c", "share_of_atoms": 0.714, "formation_energy_eV_per_atom": -1.038, "structure_is_from": "the Materials Project"}, {"formula": "Ag3AsO4", "space_group": "C2/c", "share_of_atoms": 0.286, "formation_energy_eV_per_atom": -0.757, "structure_is_by_analogy": true}], "energy_above_that_mixture_meV_per_atom": 38}, "structure": {"cell": {"a": 5.667, "c": 5.89}, "sites": [["Ag", "2a", 0, 0, 0], ["Cu", "2b", 0, 0, 0.5], ["As", "2c", 0, 0.5, 0.25], ["O", "8g", 0.1448, 0.2978, 0.4112]], "relaxed_in": "r²SCAN", "before_relaxation": {"source": "a calculated one from the Alexandria database", "space_group": "I-4", "cell": {"a": 5.704, "c": 6.159}, "sites": [["Ag", "2a", 0, 0, 0], ["Cu", "2b", 0, 0, 0.5], ["As", "2c", 0, 0.5, 0.25], ["O", "8g", 0.1504, 0.297, 0.4072]]}}, "notes_on_the_results": {"notes": ["Through its 4 O, Ag shares corners with 4 Cu and 4 As. Through its 4 O, Cu shares corners with 4 Ag and 4 As. Through its 4 O, As shares corners with 4 Ag and 4 Cu.", "Without a U, the gap in r²SCAN of a compound with moments on an open d shell can be several times too narrow."]}, "run_times": {"relaxation_and_ground_state": ["The learned potential PET-MAD, first guess at the structure, which DFT may not use (7 atoms): 19 s on 4 vCPUs (Intel Xeon).", "r²SCAN single point, 12 runs: from 8 s (7 atoms, 108 k-points, light settings) to 48 s (28 atoms, 36 k-points, spin-polarised, light settings) on 4 vCPUs (AMD EPYC), summing to 3.9 min.", "r²SCAN single point, 3 runs (spin-polarised): from 15 s (14 atoms, 108 k-points, light settings) to 33 s (14 atoms, 256 k-points) on 16 vCPUs (AMD EPYC), summing to 76 s.", "r²SCAN relaxation (7 atoms, 192 k-points, spin-polarised, 7 steps): 16 s on 16 vCPUs (AMD EPYC).", "r²SCAN single point with band energies, 4 runs (14 atoms, 256 k-points, spin-polarised): from 22 s (bands at 30 k-points) to 50 s (bands at 214 k-points) on 16 vCPUs (AMD EPYC), summing to 2.2 min.", "Together these used 76 vCPU-minutes."]}}